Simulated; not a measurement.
{"formula": "Rb2Pu2TiSe6", "space_group": "C2/m", "property": "magnetic ground state among collinear orders", "method": {"name": "r²SCAN+rVV10", "program": "dft", "known_error": "On compounds of Ce, Yb and the actinides in our tests, it told rightly whether a magnet has a net moment or is an antiferromagnet in 29 of 41, and gave moments to 30 of 43 that have no magnetic order."}, "notes": ["The moments are spins alone, and a site's is that within a sphere whose radius is about 0.4 of its atom's shortest bond.", "A label such as Se1 counts that element's sites, in the structure's order.", "The values with spin–orbit coupling rest on a further run, with no atom moved and the spins started along c. All the others leave it out. A small change in an actinide's spin doesn't show that the coupling matters little.", "A partly filled 5f shell has several states in r²SCAN, and a calculation can end in one that is up to 0.1 eV per atom above the lowest, with another gap and another ranking of the magnetic orders.", "The moments on plutonium are the spins alone, without the orbital moment, which opposes the spin and is usually as large or larger. The real moments on plutonium, and their order, may be quite different, or they may vanish. With five 5f electrons plutonium's real moment is about 1 μB at most, and with six it is zero, so a larger spin here doesn't mean a larger real moment.", "r²SCAN puts the filled 5f levels of plutonium too high and the empty ones too low, so the real gap may be much wider than r²SCAN's."], "caution": "Some of these results are doubtful; see the notes after them.", "values": {"magnetic_order": "ferromagnetic", "kind_of_order_is_decided_in_this_method": false, "net_moment_μB_per_formula_unit": 10.0, "magnetisation_T": 0.34, "site_moments_μB": {"Pu": 4.77, "Ti": 0.2, "Se1": -0.06, "Se2": -0.06}, "with_spin_orbit": {"sizes_of_spin_moments_μB": {"Pu": 4.57, "Ti": 0.25}, "net_spin_moment_μB_per_formula_unit": 9.71}, "without_it_on_the_same_k_points": {"sizes_of_spin_moments_μB": {"Pu": 4.77, "Ti": 0.2}, "net_spin_moment_μB_per_formula_unit": 10.0}, "list_of_orders": [{"order": "spins opposed in none of the Pu–Pu pairs at 4.06 Å, none at 4.09 Å and all at 8.31 Å", "energy_meV_per_magnetic_atom": -0.1}, {"order": "parallel spins", "energy_meV_per_magnetic_atom": 0}, {"order": "spins opposed in none of the Pu–Pu pairs at 4.06 Å, half at 4.09 Å and half at 8.31 Å", "energy_meV_per_magnetic_atom": 4.9}, {"order": "spins opposed in all of the Pu–Pu pairs at 4.06 Å, none at 4.09 Å and none at 8.31 Å", "energy_meV_per_magnetic_atom": 6.4}]}, "structure": {"cell": {"a": 7.137, "b": 12.117, "c": 8.355, "beta": 107.29}, "sites": [["Rb", "4g", 0, 0.1742, 0], ["Pu", "4h", 0, 0.3328, 0.5], ["Ti", "2c", 0, 0, 0.5], ["Se", "4i", 0.2346, 0, 0.3123], ["Se", "8j", 0.22, 0.1508, 0.6905]], "relaxed_in": "r²SCAN+rVV10", "starting_structure": "a calculated one from the Alexandria database"}, "ground_state": {"method": "r²SCAN+rVV10", "program": "dft", "energy_above_hull_meV_per_atom": 48}, "notes_on_the_results": {"notes": ["By their coarse meshes of k-points, the list's energies can be several meV off.", "The magnetic order is undecided, since an order that lay near or below parallel spins in rougher runs has no final run on this structure. The values are for the lowest that has one.", "This is the lowest state found from 11 collinear starts. The list's distances and energies, per Pu, are from rougher runs with fewer k-points, on the structure to which parallel spins first relaxed. With the two compared states relaxed and with the full k-points, the best other state (spins opposed in none of the pairs at 4.06 Å, half at 4.09 Å and half at 8.31 Å) lies 5.9 meV per Pu higher. The gap depends on the magnetic order: on the k-points of the final runs in r²SCAN+rVV10, an order with opposed spins at +5.9 meV per Pu has a gap of about 0.5 eV, where the given order has none. The list leaves out further states, from +6.8 up.", "Parallel spins gain 6.7 meV per Pu by a distortion that changes the crystal's symmetry, to which an opposed order led. Much of that gain may come from another filling of the f orbitals, and not from the atoms' moves.", "A distortion to a lower symmetry strains the crystal by up to 0.4%, which is averaged out in the structure that is given.", "Another order, which lay 0.1 meV per Pu below parallel spins in the rougher runs, has no final run on this state's structure. So their lead may be smaller."]}}